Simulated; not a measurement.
{"formula": "TlTbSe2", "space_group": "R-3m", "property": "large polarons", "method": {"name": "r²SCAN+rVV10, by Fröhlich's model and Feynman's solution of it, from the band masses, the Born charges and the vibrations at Γ, with the response to a field in r²SCAN", "program": "our DFT code", "known_error": "In our tests on six simple semiconductors and halides, the electrons' coupling lay within 20% of the value that follows from measurements in five (listed by Devreese, arXiv:cond-mat/0004497) and was half of it in CuCl (whose measured phonon we took from memory), and holes, edges of d or f bands and compounds of Pb, Bi or Po weren't tested; none of those tests used our PAW files with 4f in the core."}, "notes": ["Spin–orbit coupling is left out. Where an edge is made of the levels of Tl or Se, other than s levels, it can change that carrier's mass severalfold, and the other values change with the mass.", "With 4f held in the core, the band edges are those of the other electrons, and the real crystal may have a 4f level between them.", "Masses are in electron masses, at the polar phonons' energy from each band edge, and α is the Fröhlich coupling. The model leaves out short-range forces, which can trap a carrier whatever its α.", "Here k is in the reciprocal vectors of the cell that is given.", "The remaining notes are on the crystal's structure and ground state.", "Tb is calculated as trivalent, with its 4f electrons held in the core, so their moment and levels are left out. Its PAW file is pslibrary's, regenerated with an added f projector that was set by agreement with VASP.", "The gap in r²SCAN+rVV10 is typically 20 to 30% too narrow, by our tests.", "The ground state's values with spin–orbit coupling are our DFT code's without it, plus the changes that VASP finds in r²SCAN, since our DFT code can't add it with our PAW files that hold 4f electrons in the core."], "caution": "Some of these results are doubtful; see the notes after them.", "structure": {"cell": {"a": 4.147, "c": 23.076}, "sites": [["Tl", "3a", 0, 0, 0], ["Tb", "3b", 0, 0, 0.5], ["Se", "6c", 0, 0, 0.2356]], "relaxed_in": "r²SCAN+rVV10", "starting_structure": "a calculated one from the Materials Project"}, "values": {"electron_frohlich_coupling": 2.58, "electron_polaron_binding_meV": 52, "electron_polaron_mass_m_e": 1.6, "hole_frohlich_coupling": 1.21, "hole_polaron_binding_meV": 24, "hole_polaron_mass_m_e": 0.34, "mean_longitudinal_polar_phonon_meV": 20}, "ground_state": {"method": "r²SCAN+rVV10", "program": "our DFT code", "energy_above_hull_meV_per_atom": 0, "magnetic_order_without_4f_moments": "none"}, "notes_on_the_results": {"notes": ["ε∞ is 7.48 and ε₀ is 21.0, and 1/ε∞ − 1/ε₀, as a mean over directions, is 0.0858. The longitudinal polar modes that screen most lie between 10 and 25 meV.", "Electrons, at the zone-boundary point k = (0, 0.5, 1): the conductivity mass is 0.69, and α uses ⟨√m⟩² = 1.2. Summed over the polar modes, α is 2.58, and with a mean phonon of 20 meV the length √(ħ/2mω) is 12.5 Å. The polaron is bound by 52.3 meV, and its mass is 1.6. With the band's anisotropy, the coupling adds to the polaron's mass, to first order, as α = 4.09 would in a round band. By direction and band, the masses run from about 0.27 to 7.0 or more, so one mass stands for them only roughly. The band is no ellipsoid, and by a rough estimate its warping could change the polaron's mass by a tenth to a fifth.", "Holes, at the zone-boundary point k = (0, 0, 1.5): the conductivity mass is 0.26, and α uses ⟨√m⟩² = 0.28. Summed over the polar modes, α is 1.21, and with a mean phonon of 20 meV the length √(ħ/2mω) is 26.1 Å. The polaron is bound by 24.5 meV, and its mass is 0.34. With the band's anisotropy, the coupling adds to the polaron's mass, to first order, as α = 1.34 would in a round band.", "Each band within 0.12 eV of an edge is calculated out to 0.4 Å⁻¹ from it, and interpolated smoothly between the calculated directions. The conductivity mass is from the carriers' mean squared speed in those bands, by Boltzmann's weights. Their kT is set to two fifths of the phonons' energy, so that a parabolic band's current would be carried at that energy.", "For the coupling and the range of masses, a band is taken as a parabola in each direction, which understates α and the polaron's mass where it flattens further out. Where it doesn't reach the phonons' energy, the parabola is fitted where it comes nearest to that, and is rough. In the coupling, a split-off band counts by its Boltzmann factor at 300 K, or is left out if it's over 0.04 eV away and flat in some direction. A polaron's mass is the conductivity mass times the factor that Feynman's whole solution gives for the ellipsoid that best fits its band.", "With so narrow a calculated gap, ε∞ and a light band's mass can be far off, and the polarons' values with them."]}, "run_times": {"this_property": ["Our DFT code, r²SCAN+rVV10 finite-difference Γ-point phonons with their ground state (4 atoms, 196 k-points): 56 s on 16 vCPUs (AMD EPYC).", "Our DFT code, r²SCAN DFPT permittivity and Born charges with their ground state (4 atoms, 196 k-points, 256-point k-mesh for the field's response in a reduced basis, 2,376-point k-mesh for the sum of the electric susceptibility): 4.0 min on 4 vCPUs (AMD EPYC).", "Our DFT code, r²SCAN+rVV10 single point with band energies, 2 runs (4 atoms, 100 k-points): 9 s (bands at 98 k-points) and 10 s (bands at 56 k-points) on 4 vCPUs (AMD EPYC).", "Our DFT code, r²SCAN+rVV10 single point with band energies (4 atoms, 100 k-points, bands at 169 k-points): 12 s on 16 vCPUs (Intel Xeon).", "Together these used 35 vCPU-minutes."]}}